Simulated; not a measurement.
{"formula": "Ag5CuF8", "space_group": "I-4", "property": "refractive index and optical absorption", "method": {"name": "r²SCAN by independent particles, moved to HSE06's gap, without excitons, local fields, phonons or spin–orbit coupling", "program": "dft", "known_error": "We have no test on magnets, and in our tests on 54 other crystals with direct gaps over 1.2 eV, it missed the refractive index measured below the gap by 3% on average."}, "notes": ["HSE06 can hold up moments and open a false gap in a compound of more than divalent copper that is really a metal.", "The onsets share the error of HSE06's gap. In our tests on 44 magnetic insulators of 3d metals, HSE06 missed the measured gap, mostly an edge of absorption, by 0.7 eV on average, and was usually too wide.", "Coordinates of k are in the reciprocal axes of the conventional cell.", "The remaining notes are on the crystal's structure and ground state.", "r²SCAN can choose the wrong magnetic order, or give one to a crystal that really has none."], "caution": "Some of these results are doubtful; see the notes after them.", "values": {"refractive_index_at_long_wavelengths": 2.22, "electronic_permittivity": 4.97, "refractive_index_at_589_nm": 1.67, "refractive_index_at_589_nm_by_polarisation": {"across c": 1.81, "along c": 1.4}, "birefringence_at_long_wavelengths": 0.474, "birefringence_at_589_nm": 0.411, "abbe_number": null, "onset_of_direct_absorption_at_1_per_μm_eV": 1.85, "onset_above_band_gap_eV": 0.34, "onset_of_direct_absorption_at_10_per_μm_eV": 1.87, "direct_absorption_at_589_nm_per_μm": 52, "efficiency_of_an_ideal_solar_cell_0.5_μm_thick_by_direct_absorption_percent": 20.2}, "structure": {"cell": {"a": 6.758, "c": 8.011}, "sites": [["Ag", "2a", 0, 0, 0], ["Ag", "8g", 0.0813, 0.2405, 0.6203], ["Cu", "2c", 0, 0.5, 0.25], ["F", "8g", 0.0495, 0.2252, 0.283], ["F", "8g", 0.0668, 0.3061, 0.9489]], "relaxed_in": "r²SCAN", "starting_structure": "a calculated one from the Alexandria database"}, "ground_state": {"method": "r²SCAN", "program": "dft", "energy_above_hull_meV_per_atom": 23, "magnetic_order": "ferromagnetic", "kind_of_order_is_decided_in_this_method": false}, "notes_on_the_results": {"notes": ["Every transition is moved up by 1.10 eV, which makes the least direct gap 1.85 eV, as in HSE06. The band gap in HSE06 is 1.51 eV, and without a phonon or the flip of a spin nothing is absorbed between the two.", "The transition across r²SCAN's least direct gap, at the zone-boundary point k = (0.5, 0, 0.5), is weak: its Kane energy 2|p|²/m is 0.12 eV, as a mean over polarisations (0.14 across c and 0.07 along c). No transition at that point up to 3.0 eV higher has a mean Kane energy of 1 eV. But absorption is strong just above that gap, so the transition across the least direct gap doesn't describe the edge.", "Up to 9 eV, the mean ε₂, smoothed, has peaks of 13 at 2.0 eV, 1.5 at 3.3 eV and 2.0 at 6.3 eV.", "Light of 589 nm lies above the direct gap, so the index there is the real part of a complex one, which we haven't tested and which can change fast with the wavelength. The mean index doesn't rise from 656 nm to 486, where it is 4.32 and 1.42, so it has no Abbe number.", "The mean indices, the absorption, its onsets and the efficiency are from n and k averaged over the three principal polarisations, whose permittivities are the eigenvalues of the complex tensor. The electronic permittivity is the mean of those eigenvalues in the static limit, and so needn't be the mean index squared. At 589 nm the three polarisations have indices of 1.40, 1.81 and 1.81, and coefficients 4πk/λ of 12, 72 and 72 per μm. Where the polarisations differ much, a real film or powder can be far from their mean, depending on its grains' size and orientation. Strong transitions at lower photon energies push at least one polarisation's ε₁ near or below zero there. Local fields and those transitions' lifetimes would move and weaken that resonance, so the values at this wavelength are only rough.", "Sunlight (AM1.5G) offers 28.7 mA/cm² above the band gap of 1.51 eV, of which a film 500 nm thick on a mirror, with no reflection at its front, absorbs 18.3 by direct transitions. With only the radiative loss of a perfect absorber with that gap, a film's efficiency would be 20.2%. That is as uncertain as the absorption near the edge.", "The shift exceeds the gap that it corrects, so the strength of the absorption near the edge is uncertain. Where that absorption is strong, the index is uncertain too, even at long wavelengths. In a magnet one shift for all transitions is crude, and those within an ion's own shell, which colour many such crystals, are missing.", "The remaining notes are on the crystal's structure and ground state.", "The magnetic order is undecided, since the lowest states are too close to rank with confidence.", "The gap depends on the order: in r²SCAN and on the same k-points, another state, with opposed spins and no net moment, has a gap that is 0.12 eV wider.", "Without a U, the gap in r²SCAN of a compound with moments on an open d shell can be several times too narrow."]}, "run_times": {"this_property": ["HSE06 single point with band energies (14 atoms, 45 k-points, bands at 5 k-points, spin-polarised): 69 s on 16 vCPUs (AMD EPYC).", "r²SCAN single point with independent-particle optics (14 atoms, 192 k-points, 41 empty bands, spin-polarised): 13 min on 4 vCPUs (AMD EPYC).", "r²SCAN single point with independent-particle optics (14 atoms, 192 k-points, 1 k-point for the optics, 19 empty bands, spin-polarised): 31 s on 16 vCPUs (AMD EPYC).", "Together these used 79 vCPU-minutes."]}}